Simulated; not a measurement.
{"formula": "Pd9AuSb2", "space_group": "P4/mmm", "property": "Mössbauer parameters", "of": {"nucleus": "197Au"}, "method": {"name": "r²SCAN", "program": "dft", "known_error": "Those of linear gold(I) were 11 to 38% too small, and those of square-planar gold(III) up to 1.9 mm/s off, most of all where the measured one is near zero."}, "notes": ["Spin–orbit coupling is left out, which can move the gradients at and beside Au and Sb. In our tests it moved some heavy elements' by next to nothing, and Bi's in Bi₂Se₃ by over half."], "values": {"sites": {"Au": {"isomer_shift_mm_per_s": null, "quadrupole_splitting_mm_per_s": 0.19, "Vzz_1e21_V_per_m2": 1.82, "asymmetry": 0, "Vzz_axis": "along c"}}}, "structure": {"cell": {"a": 4.002, "c": 11.98}, "sites": [["Pd", "1a", 0, 0, 0], ["Pd", "2e", 0, 0.5, 0.5], ["Pd", "2g", 0, 0, 0.3369], ["Pd", "4i", 0, 0.5, 0.1675], ["Au", "1c", 0.5, 0.5, 0], ["Sb", "2h", 0.5, 0.5, 0.3239]], "relaxed_in": "r²SCAN", "starting_structure": "a calculated one from the Alexandria database"}, "ground_state": {"method": "r²SCAN", "program": "dft", "energy_above_hull_meV_per_atom": 18, "magnetic_order": "none"}, "notes_on_the_results": {"notes": ["The parameters are for atoms at rest. Velocities are for the γ ray of 77.3 keV. The splitting has the sign of eQVzz, for the ground level's tabulated quadrupole moment Q of +547 mb (Stone, IAEA, INDC(NDS)-0833, 2021).", "At Au the isomer shift comes out as +1.48 mm/s.", "At Au, a coarser mesh of k-points changes the quadrupole splitting by 0.04 mm/s.", "By Löwdin's projections in the DFT code, Au's d orbitals hold 9.71 electrons, and dxy + dx²−y² − (dxz + dyz)/2 − dz² is −0.02, with z along the axis of Vzz. These counts move charge from anions to cations, so they compare only between sites with like neighbours, and to about 0.03 electron. A positive imbalance makes Vzz more positive, but uneven p orbitals, which aren't counted, often outweigh it.", "The isomer shift is against a source in Pt, from the density at the nucleus by a straight line that is fitted to the measured shifts of 12 sites. It misses those by nearly a fifth of their range, so the shift isn't given as a value."]}, "run_times": {"this_property": ["r²SCAN single point with electric field gradients (12 atoms, 968 k-points): 73 s on 4 vCPUs (Intel Xeon).", "r²SCAN single point with electric field gradients on a coarser k-mesh as a check (12 atoms, 432 k-points): 52 s on 4 vCPUs (Intel Xeon).", "r²SCAN single point (12 atoms, 432 k-points): 35 s on 4 vCPUs (AMD EPYC).", "Together these used 11 vCPU-minutes."]}}